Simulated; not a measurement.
{"material": "A free film of rutile (P4₂/mnm) TiO2 with (110) faces, 2 layers of cations thick, at its crystal's own lattice, bare", "series": ["A free film of rutile (P4₂/mnm) TiO2 with (110) faces, at its crystal's own lattice, bare. What changes is the thickness.", "A free film of a compound in the phase rutile (P4₂/mnm) with (110) faces, 2 layers of cations thick, at its crystal's own lattice, bare. What changes is the compound."], "method": "Plane-wave PAW DFT in VASP 6.6.1, with static nuclei and a 600 eV cutoff, on a neutral periodic film of Ti4O8 with 14 Å of vacuum and a dipole correction. It was cut from the crystal's r²SCAN+rVV10 structure (indexed on a cell of 4.584, 4.584 and 2.951 Å at 90.0°, 90.0° and 90.0°), with a face of 2.951 × 6.483 Å at 90.0°. Energies are on a 4×1 k-mesh that is shifted off Γ. Levels are on a 4×2 one with Γ, which can miss a band's edge, and so are HSE06's energies, as differences from r²SCAN+rVV10's. One-shot HSE06 is HSE06's energy and levels on r²SCAN+rVV10's orbitals, without self-consistency. There is no vibrational energy, substrate or electrode. The learned potential PET-MAD, with an electrostatic term of ours, relaxed 154 arrangements of a face on 1 cut between the layers of cations, with the inside held, and then 10 whole films. With its steps, r²SCAN+rVV10 relaxed 1 structure. No larger cell was searched, and no other phase unless the film fell into it. Every atom was free, with no symmetry. The other functionals' values are single points on that structure and on its crystal's. By our own marks, a film keeps its phase if at most a twentieth of its middle layers' bonds break, as few are new, and as vectors they lie within 0.35 Å of the crystal's on average. A bond that moves by over 1.2 Å counts as broken.", "known_errors": ["r²SCAN+rVV10's bare surface energies, as means over Wulff shapes, against 17 measured on oxides, nearly all by calorimetry on powders: 28% off on average (our mark is 25%), and 7 are too large in size; the changes between them are 79% off (mark 50%), and 37 of 49 go the right way. This missed our marks. The measurements disagree too: monoclinic ZrO2 has 3.45 J/m² by its heat of solution (Radha et al., 2009), and 1.93 by that of adsorbing water (Drazin and Castro, 2015).", "r²SCAN+rVV10's shifts of the outer atoms, against 18 from diffraction on TiO2, Al2O3, MgO and ZnO: 64% off on average (our mark is 40%), and 12 are too large in size; 16 of 18 have the right sign. This missed our marks.", "The crystals' ionisation energies in HSE06, one-shot or self-consistent, against 9 from photoemission on oxides and GaN: 7% off on average (our mark is 10%), and 3 are too large in size; the changes between them are 71% off (mark 50%), and 24 of 27 go the right way. This missed our marks.", "A search with twice the effort, from another seed, found a lower form, by over 0.02 J/m², in 0 of 40 bare films that keep their phase. The largest gain was 0.00 J/m², or 0% of their mean surface energy.", "The records give the forms so found, but a film with no such start may have missed as much.", "In PBEsol, Quantum ESPRESSO's energies for each area differ from VASP's by 1.1% on average, in 82 of our bare films.", "On average over the 83 of our bare TiO2 films that had both, one-shot HSE06 differs from self-consistent HSE06 by 1.2% in the energy for each area, -0.04 eV (-0.4%) in the ionisation energy and +0.40 eV (+10.1%) in the gap.", "All these functionals put the anatase, brookite and α-PbO₂-type crystals under rutile, but calorimetry has the first two 27 and 7 meV per cation over it (Ranade et al., 2002), so comparisons of TiO2's phases are biased against rutile."], "thickness_at_the_crystal's_density_nm": 0.65, "r²SCAN+rVV10_phase": "Of the 18 bonds that its middle has as cut, it has broken 0, and it has made 0 new. As vectors they lie 0.29 Å from the crystal's. The coordination there is 4.9. So it keeps its phase.", "energies": {"about": "The film's energy over that of its crystal, for the area of its two faces, so it's their mean.", "surface_energy_J_per_m2": {"r²SCAN+rVV10": 0.72, "r²SCAN": 0.503, "PBEsol": 0.432, "LDA": 0.657, "one-shot HSE06": 0.369, "HSE06": 0.38, "spread_as_percent_of_the_main_value": 49}, "the_compound's_usual_phase": "rutile (P4₂/mnm)", "the_film's_energy_over_that_phase's_crystal_meV_per_cation": {"r²SCAN+rVV10": 429.6, "r²SCAN": 300.0, "PBEsol": 257.9, "LDA": 392.2, "one-shot HSE06": 220.1, "HSE06": 226.6}}, "r²SCAN+rVV10_stress": {"about": "The film's stress beyond its crystal's, as the mean of its two faces. It's positive where a face would shrink, and x is along the cell's first axis.", "surface_stress_N_per_m": {"xx": 1.65, "yy": 1.72, "xy": 0.0}}, "levels_eV": {"the_top's_vacuum_over_the_bottom's": {"r²SCAN+rVV10": 0.0, "r²SCAN": 0.0, "PBEsol": 0.0, "LDA": 0.0, "HSE06": 0.0}, "about_the_edges": "Against the vacuum beside each face. The film's own edges are its last filled and first empty levels, wherever in the film they lie. The crystal's edges are those of the bulk, placed by the mean potential at the middle layers' cations, so they leave out surface states and confinement.", "the_film's_own_edges": {"r²SCAN+rVV10": {"top": {"ionisation_energy": 7.82, "electron_affinity": 5.01}, "bottom": {"ionisation_energy": 7.82, "electron_affinity": 5.01}, "gap": 2.81}, "one-shot HSE06": {"top": {"ionisation_energy": 8.52, "electron_affinity": 4.1}, "bottom": {"ionisation_energy": 8.52, "electron_affinity": 4.1}, "gap": 4.42}, "HSE06": {"top": {"ionisation_energy": 8.58, "electron_affinity": 4.55}, "bottom": {"ionisation_energy": 8.58, "electron_affinity": 4.55}, "gap": 4.03}}, "the_crystal's_edges": {"r²SCAN+rVV10": {"top": {"ionisation_energy": 7.13, "electron_affinity": 4.93}, "bottom": {"ionisation_energy": 7.13, "electron_affinity": 4.93}, "gap": 2.2}, "one-shot HSE06": {"top": {"ionisation_energy": 7.81, "electron_affinity": 4.0}, "bottom": {"ionisation_energy": 7.81, "electron_affinity": 4.0}, "gap": 3.81}, "HSE06": {"top": {"ionisation_energy": 7.82, "electron_affinity": 4.45}, "bottom": {"ionisation_energy": 7.82, "electron_affinity": 4.45}, "gap": 3.38}}}, "r²SCAN+rVV10_structure": {"about": "Coordinations are Hoppe's effective ones, with their weighted bond lengths. An anion's charge is Bader's, with its hydrogens'. A face's anions are those down to 1.2 Å under its outer layer of cations.", "space_group_within_0.05_A": "Pmma", "its_cut_leaves_two_like_faces": true, "the_crystal": {"coordination": 6.0, "bond_A": 1.954, "bader_charge_e": 2.37, "anions": ["4 O on 3 cations at 1.95 Å, -1.18 e"]}, "layers_of_cations_from_the_top": {"coordination": [4.9, 4.9], "bond_A": [1.913, 1.913], "bader_charge_e": [2.3, 2.3]}, "spacings_between_them_A": [3.279], "their_changes_from_the_crystal's_percent": [1.2], "each_face's_anions_and_any_foreign_ones_inside": {"top": ["1 O on 2 cations at 1.81 Å, -1.02 e", "2 O on 3 cations at 1.98 Å, -1.21 e"], "bottom": ["1 O on 2 cations at 1.81 Å, -1.02 e", "2 O on 3 cations at 1.98 Å, -1.21 e"]}, "cell_A": [[2.951, 0.0, 0.0], [0.0, 6.483, 0.0], [0.0, 0.0, 20.0]], "fractional_positions": {"O": "0.9999 0.0001 0.6491; 0.5000 0.6902 0.5864; 0.5000 0.3091 0.5861; 0.0000 0.9992 0.5209; 0.0001 0.5006 0.4791; 0.5002 0.1907 0.4139; 0.5002 0.8096 0.4136; 0.0000 0.4997 0.3509", "Ti": "0.4999 0.9997 0.5966; 0.0000 0.4999 0.5673; 0.0000 0.0000 0.4327; 0.5000 0.5001 0.4034"}}, "run_times": ["a crystal's r²SCAN+rVV10 relaxation in VASP, with steps from PET-MAD, 2 runs (6 atoms): 218 to 370 s each on 8 vCPUs (AMD EPYC, Intel Xeon).", "a search of the faces with the learned potential PET-MAD, 2 runs (12 atoms): 54 to 99 s each on 16 vCPUs (AMD EPYC).", "a film's r²SCAN+rVV10 relaxation in VASP, with steps from PET-MAD (12 atoms): 227 s on 8 vCPUs (Intel Xeon).", "a film's single points in VASP, in r²SCAN+rVV10, r²SCAN, PBEsol and the LDA, with Bader's charges by critic2 (12 atoms): 277 s on 8 vCPUs (AMD EPYC).", "a film's one-shot HSE06 single point in VASP, after one in r²SCAN+rVV10 (12 atoms): 99 s on 16 vCPUs (Intel Xeon).", "a film's HSE06 single point in VASP, after one in r²SCAN+rVV10 (12 atoms): 776 s on 16 vCPUs (AMD EPYC).", "a crystal's single points in VASP, in r²SCAN+rVV10, r²SCAN, PBEsol and the LDA, with Bader's charges by critic2, 2 runs (6 atoms): 115 to 170 s each on 8 vCPUs (AMD EPYC).", "a crystal's one-shot HSE06 single point in VASP, after one in r²SCAN+rVV10, 2 runs (6 atoms): 105 to 351 s each on 8 vCPUs (AMD EPYC).", "a crystal's HSE06 single point in VASP, after one in r²SCAN+rVV10 (6 atoms): 1,236 s on 16 vCPUs (AMD EPYC).", "a crystal's HSE06 single point in VASP, after one in r²SCAN+rVV10 (6 atoms): 2,179 s on 32 vCPUs (AMD EPYC).", "a crystal's r²SCAN+rVV10 relaxation in VASP, with steps from PET-MAD, 2 runs (12 to 24 atoms): 394 to 976 s each on 16 vCPUs (AMD EPYC, Intel Xeon)."]}